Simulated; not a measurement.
{"series": "A molecule breaks one of a surface atom's bonds (the etchant: HF; the proton's relay: H₂O; the surface: 4H-SiC(0001), with one H on each top Si atom; the site: 1; the atom's end groups at first: F; the kind of bond: one to the solid; the earlier steps' gas: HF)", "what_changes": "the number of earlier steps on that atom", "about": "These values are gathered from the members' own records, and the series may have further members that aren't given here. A pair of members is compared in the methods that have both. The methods disagree on it if two put it in opposite orders, each by more than any stated margin, and it's otherwise too close to tell if one is within that margin. Signs are counted likewise. A percentage is null where the mean size is within the margin. Agreement between methods doesn't show that they're right.", "quantities": [{"quantity": "the adsorption energy, in eV", "methods_and_checks": [{"for": ["0, (*C)₃SiF, bond to *C (a back bond)", "1, (*C)₂SiF₂, bond to *C (a back bond)"], "about": "Plane-wave PAW DFT on slabs in VASP 6.6.1, with no zero-point terms. A learned potential proposed the structures, r²SCAN+rVV10 converged them, and any other method is a single point on those. Where 17 saddles from the same search were set against experiments, mostly for small molecules on silicon and metals, r²SCAN+rVV10's energy from the gas was off by 0.38 eV on average (70% of their mean size), and too low in 16. Against seven measured activation energies of eliminations from silanes, halodisilanes and germanes in the gas, r²SCAN+rVV10 with zero-point terms was off by 0.18 eV on average (8%), and missed our mark on the changes between like reactions (0.28 eV off, or about 100% of their mean size). On those molecules ωB97M-V (7%) and CCSD(T) (5%) met our marks. The highest step of one atom's removal didn't predict the measured activation energies of eight whole etches of Si and SiO₂, and missed our mark. Three of those, all by halogens or their atoms, had a stage for which no path to a stable product was found, and the other five were off by 0.8 eV on average (about 80%). These checks, and any counts of repeated searches, are from calculations in our DFT code, another code. The quickest 26 of 28 steps that were searched afresh in both codes had the same sort of outcome, though in one a search found only a part of the path. Their r²SCAN+rVV10 barriers and other energies differed by a mean 0.018 eV (under 2%), and by at most 0.05 eV but for two reaction energies (0.13 and 0.28 eV), whose searches probably found different products. The other 2 weren't compared. RPBE has no dispersion term, so can put a state that dispersion binds, as it does a large adsorbed molecule, far too high. The methods' agreement is therefore also counted without it."}, {"for": ["2, (*C)SiF₃, bond to *C (a back bond)"], "about": "Plane-wave PAW DFT on slabs in VASP 6.6.1, with no zero-point terms. A learned potential proposed the structures, r²SCAN+rVV10 converged them, and any other method is a single point on those. Where 17 saddles from the same search were set against experiments, mostly for small molecules on silicon and metals, r²SCAN+rVV10's energy from the gas was off by 0.38 eV on average (70% of their mean size), and too low in 16. Against seven measured activation energies of eliminations from silanes, halodisilanes and germanes in the gas, r²SCAN+rVV10 with zero-point terms was off by 0.18 eV on average (8%), and missed our mark on the changes between like reactions (0.28 eV off, or about 100% of their mean size). On those molecules ωB97M-V (7%) and CCSD(T) (5%) met our marks. The highest step of one atom's removal didn't predict the measured activation energies of eight whole etches of Si and SiO₂, and missed our mark. Three of those, all by halogens or their atoms, had a stage for which no path to a stable product was found, and the other five were off by 0.8 eV on average (about 80%). These checks, and any counts of repeated searches, are from calculations in our DFT code, another code. The quickest 26 of 28 steps that were searched afresh in both codes had the same sort of outcome, though in one a search found only a part of the path. Their r²SCAN+rVV10 barriers and other energies differed by a mean 0.018 eV (under 2%), and by at most 0.05 eV but for two reaction energies (0.13 and 0.28 eV), whose searches probably found different products. The other 2 weren't compared. RPBE has no dispersion term, so can put a state that dispersion binds, as it does a large adsorbed molecule, far too high. The methods' agreement is therefore also counted without it. A value “on a cluster” is a hybrid's on the slab, corrected to the named method on a cluster that is cut from it, and so isn't independent of that hybrid's."}], "members": [{"member": "0, (*C)₃SiF, bond to *C (a back bond)", "note": "Its own record lists a doubt.", "r²SCAN+rVV10": -0.77, "HSE06-D3(BJ)": -0.74, "rev-vdW-DF2": -0.72, "RPBE": -0.36}, {"member": "1, (*C)₂SiF₂, bond to *C (a back bond)", "note": "Its own record lists a doubt. Earlier steps pressed their atoms into a tight place, and the value includes the relief of any strain there.", "r²SCAN+rVV10": -0.76, "HSE06-D3(BJ)": -0.71, "rev-vdW-DF2": -0.7, "RPBE": -0.33}, {"member": "2, (*C)SiF₃, bond to *C (a back bond)", "note": "Its own record lists a doubt. Its path starts with one bond already parted, for which no saddle was located. Earlier steps left its group in a pit, and the value includes the relief of any strain there.", "r²SCAN+rVV10": -0.75, "HSE06-D3(BJ)": -0.71, "rev-vdW-DF2": -0.69, "RPBE": -0.31, "ωB97M-V on a cluster": -0.67}], "agreement": {"margin": 0.03, "all methods but RPBE and ωB97M-V on a cluster": {"on_each_member's_sign": {"agree": 3, "disagree": 0}, "on_each_pair's_order": {"agree": 0, "disagree": 0, "too_close_to_tell": 3}}, "all methods": {"on_each_member's_sign": {"agree": 3, "disagree": 0}, "on_each_pair's_order": {"agree": 0, "disagree": 0, "too_close_to_tell": 3}}, "HSE06-D3(BJ) against r²SCAN+rVV10": {"on_each_member's_sign": {"agree": 3, "disagree": 0}, "on_each_pair's_order": {"agree": 0, "disagree": 0, "too_close_to_tell": 3}, "mean_difference": 0.04, "mean_absolute_difference_as_percent_of_the_mean_size": 5.3, "mean_absolute_difference_in_changes_between_members_as_percent_of_their_mean_size": null}, "rev-vdW-DF2 against r²SCAN+rVV10": {"on_each_member's_sign": {"agree": 3, "disagree": 0}, "on_each_pair's_order": {"agree": 0, "disagree": 0, "too_close_to_tell": 3}, "mean_difference": 0.0567, "mean_absolute_difference_as_percent_of_the_mean_size": 7.5, "mean_absolute_difference_in_changes_between_members_as_percent_of_their_mean_size": null}, "RPBE against r²SCAN+rVV10": {"on_each_member's_sign": {"agree": 3, "disagree": 0}, "on_each_pair's_order": {"agree": 0, "disagree": 0, "too_close_to_tell": 3}, "mean_difference": 0.427, "mean_absolute_difference_as_percent_of_the_mean_size": 56.1, "mean_absolute_difference_in_changes_between_members_as_percent_of_their_mean_size": null}}}, {"quantity": "the reaction energy, in eV", "methods_and_checks": [{"for": ["0, (*C)₃SiF, bond to *C (a back bond)", "1, (*C)₂SiF₂, bond to *C (a back bond)"], "about": "Plane-wave PAW DFT on slabs in VASP 6.6.1, with no zero-point terms. A learned potential proposed the structures, r²SCAN+rVV10 converged them, and any other method is a single point on those. Where 17 saddles from the same search were set against experiments, mostly for small molecules on silicon and metals, r²SCAN+rVV10's energy from the gas was off by 0.38 eV on average (70% of their mean size), and too low in 16. Against seven measured activation energies of eliminations from silanes, halodisilanes and germanes in the gas, r²SCAN+rVV10 with zero-point terms was off by 0.18 eV on average (8%), and missed our mark on the changes between like reactions (0.28 eV off, or about 100% of their mean size). On those molecules ωB97M-V (7%) and CCSD(T) (5%) met our marks. The highest step of one atom's removal didn't predict the measured activation energies of eight whole etches of Si and SiO₂, and missed our mark. Three of those, all by halogens or their atoms, had a stage for which no path to a stable product was found, and the other five were off by 0.8 eV on average (about 80%). These checks, and any counts of repeated searches, are from calculations in our DFT code, another code. The quickest 26 of 28 steps that were searched afresh in both codes had the same sort of outcome, though in one a search found only a part of the path. Their r²SCAN+rVV10 barriers and other energies differed by a mean 0.018 eV (under 2%), and by at most 0.05 eV but for two reaction energies (0.13 and 0.28 eV), whose searches probably found different products. The other 2 weren't compared. RPBE has no dispersion term, so can put a state that dispersion binds, as it does a large adsorbed molecule, far too high. The methods' agreement is therefore also counted without it."}, {"for": ["2, (*C)SiF₃, bond to *C (a back bond)"], "about": "Plane-wave PAW DFT on slabs in VASP 6.6.1, with no zero-point terms. A learned potential proposed the structures, r²SCAN+rVV10 converged them, and any other method is a single point on those. Where 17 saddles from the same search were set against experiments, mostly for small molecules on silicon and metals, r²SCAN+rVV10's energy from the gas was off by 0.38 eV on average (70% of their mean size), and too low in 16. Against seven measured activation energies of eliminations from silanes, halodisilanes and germanes in the gas, r²SCAN+rVV10 with zero-point terms was off by 0.18 eV on average (8%), and missed our mark on the changes between like reactions (0.28 eV off, or about 100% of their mean size). On those molecules ωB97M-V (7%) and CCSD(T) (5%) met our marks. The highest step of one atom's removal didn't predict the measured activation energies of eight whole etches of Si and SiO₂, and missed our mark. Three of those, all by halogens or their atoms, had a stage for which no path to a stable product was found, and the other five were off by 0.8 eV on average (about 80%). These checks, and any counts of repeated searches, are from calculations in our DFT code, another code. The quickest 26 of 28 steps that were searched afresh in both codes had the same sort of outcome, though in one a search found only a part of the path. Their r²SCAN+rVV10 barriers and other energies differed by a mean 0.018 eV (under 2%), and by at most 0.05 eV but for two reaction energies (0.13 and 0.28 eV), whose searches probably found different products. The other 2 weren't compared. RPBE has no dispersion term, so can put a state that dispersion binds, as it does a large adsorbed molecule, far too high. The methods' agreement is therefore also counted without it. A value “on a cluster” is a hybrid's on the slab, corrected to the named method on a cluster that is cut from it, and so isn't independent of that hybrid's."}], "members": [{"member": "0, (*C)₃SiF, bond to *C (a back bond)", "note": "Its own record lists a doubt.", "r²SCAN+rVV10": 0.75, "HSE06-D3(BJ)": 0.93, "rev-vdW-DF2": 0.89, "RPBE": 1.41}, {"member": "1, (*C)₂SiF₂, bond to *C (a back bond)", "note": "Its own record lists a doubt. Earlier steps pressed their atoms into a tight place, and the value includes the relief of any strain there. It's to the lowest product found. The path's own is -0.73 eV in r²SCAN+rVV10.", "r²SCAN+rVV10": -0.97, "HSE06-D3(BJ)": -0.77, "rev-vdW-DF2": -0.75, "RPBE": -0.5}, {"member": "2, (*C)SiF₃, bond to *C (a back bond)", "note": "Its own record lists a doubt. Earlier steps left its group in a pit, and the value includes the relief of any strain there.", "r²SCAN+rVV10": -3.09, "HSE06-D3(BJ)": -2.88, "rev-vdW-DF2": -2.97, "RPBE": -3.7, "ωB97M-V on a cluster": -3.0}], "agreement": {"margin": 0.03, "all methods but RPBE and ωB97M-V on a cluster": {"on_each_member's_sign": {"agree": 3, "disagree": 0}, "on_each_pair's_order": {"agree": 3, "disagree": 0}}, "all methods": {"on_each_member's_sign": {"agree": 3, "disagree": 0}, "on_each_pair's_order": {"agree": 3, "disagree": 0}}, "HSE06-D3(BJ) against r²SCAN+rVV10": {"on_each_member's_sign": {"agree": 3, "disagree": 0}, "on_each_pair's_order": {"agree": 3, "disagree": 0}, "mean_difference": 0.197, "mean_absolute_difference_as_percent_of_the_mean_size": 12.3, "mean_absolute_difference_in_changes_between_members_as_percent_of_their_mean_size": 0.8}, "rev-vdW-DF2 against r²SCAN+rVV10": {"on_each_member's_sign": {"agree": 3, "disagree": 0}, "on_each_pair's_order": {"agree": 3, "disagree": 0}, "mean_difference": 0.16, "mean_absolute_difference_as_percent_of_the_mean_size": 10.0, "mean_absolute_difference_in_changes_between_members_as_percent_of_their_mean_size": 2.6}, "RPBE against r²SCAN+rVV10": {"on_each_member's_sign": {"agree": 3, "disagree": 0}, "on_each_pair's_order": {"agree": 3, "disagree": 0}, "mean_difference": 0.173, "mean_absolute_difference_as_percent_of_the_mean_size": 36.2, "mean_absolute_difference_in_changes_between_members_as_percent_of_their_mean_size": 33.1}}}]}